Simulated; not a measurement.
{"formula": "LaTiO3", "space_group": "Pnma", "property": "barrier to an ion's migration", "of": {"ion": "O", "charge": -2, "mechanism": "interstitial", "path": "the easiest"}, "method": {"name": "HSE06 in a supercell, on paths from nudged elastic bands in the learned potential PET-OMat", "program": "The DFT code, with UPET 0.3.1 and ASE 3.30 for the paths", "known_error": "In our tests on 21 barriers of charged defects in insulators, nearly all of them vacancies, HSE06 missed the measured one by 0.16 eV on average and was too low in 17, where r²SCAN missed by 0.13 eV; none of those tests was on a magnet."}, "notes": ["The barrier is the least energy, above the lowest form of one isolated interstitial, at which the hops that were found join into an endless path. The energy to make the interstitial, its binding to other defects, and zero-point motion are left out.", "Each energy has its own size correction, for the strain between the defect and its periodic copies, which the potential finds in a cell of 320 atoms.", "HSE06 samples the supercell's whole zone with one special k-point.", "PET-OMat takes no spins as input, and learned mostly from parallel ones.", "An element's sites are numbered in the order in which the structure lists them.", "Fixed settings of the search for hops, unless a run says otherwise: BFGS relaxes the defect's forms to 0.015 eV/Å or for 150 steps, whichever comes first. A band starts with 5 to 9 images between its ends, and has springs of 1 eV/Å² and the improved tangent. FIRE moves it to 0.3 eV/Å or for 25 steps, and then, with its top image climbing and looser limits for the others, to 0.04 eV/Å or for 80 steps. A band that passes a resting place is split there. A top image that hasn't settled is then moved on its own, by BFGS. A hop is given up if its ends relax to other places, if over 0.12 eV/Å is left on its top image, or if an atom jumps over 2.2 Å between images. In a larger cell BFGS relaxes each form and saddle to 0.01 eV/Å or for 110 steps, with a saddle kept from moving along its band. Any band still running 120 minutes into the search is stopped, and so is any relaxation at 180 minutes.", "Fixed settings of DFT's correction of a hop: it takes up to 10 quasi-Newton steps, which start from the potential's force constants and move no atom over 0.2 Å. They end once the next is predicted to change the energy by under 0.02 eV, or 0.06 after the last that is allowed, and that change is added. A saddle whose first forces reach 0.15 eV/Å (rms) is also tested by a step off it, if any step is left. HSE06 takes its own such steps after the semilocal functional's, from that one's geometry and force constants wherever it has settled the cell.", "The remaining notes are on the crystal's structure and ground state.", "r²SCAN+U can choose the wrong magnetic order, or give one to a crystal that really has none.", "A U can give moments to a compound with one d electron that really has none, as it does the metal SrVO₃, and VO₂, whose ions really pair."], "caution": "Some of these results are doubtful; see the notes after them.", "values": {"barrier_eV": 0.23, "path_crosses_the_crystal": "along c", "hops_calculated_in_DFT": [{"between": "form A and form A", "atoms_move_by_Å": [1.48, 1.21, 0.85], "saddle_above_the_lowest_form_eV": 0.23}, {"between": "form A and form A", "atoms_move_by_Å": [1.48, 1.22, 0.85], "saddle_above_the_lowest_form_eV": 0.29}], "energy_above_the_lowest_form_eV": {"form A": 0.0, "form C": 0.02, "form B": 0.07, "form D": 0.13}, "neighbours_of_the_ion_that_moves_farthest": {"at_the_limiting_saddle": "2 Ti at 1.93 to 2.19 Å and 2 La at 2.27 to 2.43 Å", "nearest_other_atom_there": "O at 2.38 Å", "nearest_Ti_there_had_they_not_moved": "2.02 to 2.28 Å"}, "size_correction_in_the_barrier_eV": -0.01, "by_the_learned_potential_alone": {"barrier_eV": 0.31, "energies_along_the_limiting_hop_without_size_correction_eV": [0.0, 0.18, 0.32, 0.23, 0.1, 0.03, 0.01], "limiting_hop_bows_by_Å": 0.0}}, "structure": {"cell": {"a": 5.637, "b": 7.963, "c": 5.621}, "sites": [["La", "4c", 0.0517, 0.25, 0.4922], ["Ti", "4a", 0, 0, 0], ["O", "4c", 0.4907, 0.25, 0.585], ["O", "8d", 0.1999, 0.5424, 0.7093]], "relaxed_in": "r²SCAN+U (U = 1.4 eV on Ti)", "starting_structure": "a measured one from the Crystallography Open Database"}, "ground_state": {"method": "r²SCAN+U", "program": "dft", "energy_above_hull_meV_per_atom": 0, "magnetic_order": "antiferromagnetic"}, "notes_on_the_results": {"notes": ["The supercell has 80 atoms and repeats every 11.2 Å, with the crystal's lattice held. The interstitial is made by adding O²⁻, against a uniform background charge, so no polaron goes with it. The lattice is r²SCAN+U's, and HSE06's own could give another barrier. The potential has no notion of charge, so its own energies may be those of another charge.", "The potential's own values, the hops' lengths and the size corrections come from structures that the learned potential PET-OMat relaxed and DFT didn't. The potential was trained on PBE, and has no notion of charge.", "As the potential relaxes it, without DFT, the interstitial can rest in several forms. Form A is a pair of O atoms 2.28 Å apart, in place of one on a site of O2. Form B, which is 0.02 eV higher, is a pair of O atoms 2.25 Å apart, in place of one on a site of O1. Form C, which is 0.03 eV higher, is a pair of O atoms 2.25 Å apart, in place of one on a site of O2. Form D, which is 0.09 eV higher, is a pair of O atoms 2.28 Å apart, in place of one on a site of O1.", "For comparison, r²SCAN+U by the DFT code puts the limiting saddle 0.24 eV above the same form of the interstitial, with the same correction for the cell's size, where HSE06 has 0.23.", "The supercell's net moment is 0.0 μB with the interstitial at rest, and 0.0 at the saddle. Each was started from one pattern of spins, and other states of the spins or orbitals, which weren't searched, could shift the barrier.", "On the interstitial as r²SCAN+U had relaxed it, HSE06 found forces of 0.16 eV/Å (rms), and took 1 step, which moved atoms by up to 0.04 Å. On the saddle as r²SCAN+U had relaxed it, HSE06 found forces of 0.12 eV/Å (rms), and took 1 step, which moved atoms by up to 0.04 Å.", "In the supercell the potential has 0.32 eV for the saddle that limits its own easiest path, and on the same structures, with no atom moved, a second potential, MACE-MPA-0, has 0.24 eV.", "The search follows a limited number of forms and hops, and can miss a lower path. Of 33 candidate hops, 22 were followed to a saddle, and 10 of those proved to be several hops in a row.", "The remaining notes are on the crystal's structure and ground state.", "The lowest calculated mixture of competing phases rests on the fitted energy of Ti, with which that metal's compounds are usually off by 0.1 eV for each of its atoms, and seldom by over 0.3. Alloys and other metal-rich compounds of Ti are left out in r²SCAN+U, and one of them might lower the mixture."]}, "run_times": {"this_property": ["HSE06 single point, 15 runs (spin-polarised): from 3.3 min (20 atoms, 24 k-points) to 29 min (81 atoms, 1 k-point, charged cell) on 16 vCPUs (AMD EPYC), summing to 5.8 h.", "r²SCAN+U single point, 22 runs (spin-polarised): from 15 s (20 atoms, 24 k-points) to 2.3 min (81 atoms, 1 k-point, charged cell) on 4 vCPUs (AMD EPYC), summing to 38 min.", "The learned potential PET-OMat, relaxations and nudged elastic bands for an interstitial's hops (81 atoms, at least 22 paths, minima and saddles relaxed again with 321 atoms): 24 min on 16 vCPUs (Intel Xeon).", "The learned potential PET-OMat, finite-difference Hessian to precondition DFT's steps, 6 runs (81 atoms): 50 to 62 s each on 4 vCPUs, summing to 5.5 min.", "Together these used 101 vCPU-hours."]}}